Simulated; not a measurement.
{"material": "amorphous Ga₃₇Mg₂₉In₂₈Sn₆ oxide", "family": "amorphous oxide semiconductors", "design": {"base": "Ga", "second": "Sn", "second_percent": 6, "third": "In", "third_percent": 28, "fourth": "Mg", "fourth_percent": 29}, "nominal_atomic_percent": {"Ga": 15.51, "In": 11.74, "Mg": 12.16, "O": 58.07, "Sn": 2.52}, "method": "One cell of this glass, which learned potentials quenched from the melt and DFT then relaxed. One cell's values scatter about the glass's. Springs kept the hot anions from pairing. So fast a quench leaves more disorder than a real glass has, and the composition may really crystallise or unmix. VASP then calculated the cells in r²SCAN+rVV10 at one k-point, without spin. A learned potential proposes how the ions follow a strain or a field, and directions in which it slides are pinned. That can leave one cell's modulus a fifth too high. The moduli are Voigt's averages, an upper bound. Neighbours are counted within 1.32 times the cation's usual distance to its three nearest anions, and their means are over the cations. The mean bond length averages each kind of bond's median. The formation energy is from the elements' crystals and molecules, with no correction. The electrons' responses are plain r²SCAN's. The spectrum is of independent electrons on a finer mesh, with the empty bands raised by HSE06's shift. Tauc's line is fitted where α is 30,000 to 200,000 per cm, and no gap is given where it ends well below the cells' lowest transitions. The index is at 633 nm, from ε∞ in a finite field, with that spectrum's dispersion.", "check_against_measurements": {"summary": "Against measurements on dense films and bulk glasses of oxides and oxynitrides, this method's mean error, and its root-mean-square error in a change, were: density 1% low and 5% (45 cases); Young's modulus 18% low and 21% (29 cases); index 1% high and 3% (34 cases); dielectric constant κ 3% low and 37% (76 cases); Tauc gap 13% low and 23% (31 cases, and 1 with no value). Over amorphous materials of all sorts, they were 1% high and 2% for 50 bond lengths, and 1% high and 13% for 53 coordination numbers. No formation energy or thermal conductivity was compared.", "properties": {"density": {"bar": "met", "least_change_taken_as_resolved": "12%"}, "Young's modulus": {"bar": "missed, with an error in a change of 21% (23% among films), against a bar of 11% and 64% for predicting no change", "least_change_taken_as_resolved": "26%"}, "refractive index": {"bar": "missed, with an error in a change of 4.1% among films, against a bar of 3.5% and 19% for predicting no change", "least_change_taken_as_resolved": "7%"}, "dielectric constant κ": {"bar": "missed, with an error in a change of 37% (45% among films), against a bar of 15% and 90% for predicting no change", "least_change_taken_as_resolved": "57%"}, "mean bond length": {"bar": "missed, with an error in a change of 2.7% among films, against a bar of 2% and 22% for predicting no change", "least_change_taken_as_resolved": "4%"}, "mean coordination number": {"bar": "missed, with an error in a change of 13% (15% among films), against a bar of 10% and 69% for predicting no change", "least_change_taken_as_resolved": "17%"}}}, "atoms_in_the_cell": {"Ga": 15, "In": 11, "Mg": 12, "O": 57, "Sn": 3}, "density_g_per_cm3": 5.296, "youngs_modulus_gpa": 121.601, "mean_coordination": 5.024, "mean_bond_length_angstrom": 2.026, "formation_energy_ev_per_atom": -2.146, "static_dielectric_constant": 11.302, "refractive_index": 1.912, "bulk_modulus_gpa": 108.79, "shear_modulus_gpa": 46.282, "electronic_dielectric_constant": 3.523, "hse06_gap_between_levels_at_gamma_ev": 3.144, "failures": [], "structure_from_the_learned_potential": {"cubic_cell_side_angstrom": 10.684, "positions_angstrom": {"Ga": [[5.233, 9.654, 0.298], [6.282, 8.618, 6.083], [5.589, 1.08, 6.347], [3.9, 8.255, 2.609], [9.712, 2.528, 2.673], [4.599, 5.031, 2.476], [4.727, 5.982, 7.376], [4.387, 3.026, 8.247], [6.311, 6.441, 4.283], [0.836, 0.203, 1.984], [1.392, 1.964, 5.373], [7.448, 10.199, 3.297], [7.752, 2.757, 8.642], [8.853, 7.465, 4.368], [0.317, 3.443, 10.659]], "In": [[9.766, 8.534, 7.587], [1.526, 5.999, 4.461], [0.866, 0.836, 8.075], [0.451, 7.882, 2.13], [2.03, 8.772, 10.184], [8.149, 2.253, 5.493], [8.177, 5.443, 7.407], [2.708, 5.288, 10.379], [7.473, 10.418, 8.722], [2.477, 9.551, 4.875], [6.464, 1.915, 0.611]], "Mg": [[4.473, 0.834, 2.534], [7.146, 7.697, 9.108], [9.683, 0.162, 10.542], [6.545, 3.064, 3.202], [2.703, 1.605, 10.46], [10.143, 10.102, 4.72], [3.951, 10.062, 7.882], [4.429, 3.557, 4.99], [2.037, 7.264, 7.424], [1.64, 4.28, 7.79], [10.472, 6.548, 9.913], [9.096, 5.308, 2.313]], "O": [[6.26, 5.946, 8.409], [5.566, 9.425, 9.191], [2.274, 7.687, 3.465], [1.955, 3.664, 0.965], [4.482, 2.919, 2.49], [1.586, 6.92, 0.494], [2.912, 3.319, 9.232], [2.407, 1.119, 1.781], [9.853, 0.962, 1.78], [8.024, 1.405, 9.978], [0.511, 9.584, 0.704], [5.722, 4.696, 3.978], [6.891, 3.824, 1.323], [7.54, 8.755, 7.426], [5.898, 3.138, 9.345], [4.02, 9.865, 3.511], [6.395, 9.28, 1.738], [8.277, 9.21, 10.336], [9.902, 3.819, 1.375], [2.942, 4.75, 3.559], [6.775, 6.869, 0.145], [6.022, 2.292, 5.091], [0.948, 0.236, 5.878], [3.049, 2.122, 4.613], [2.786, 8.866, 6.741], [4.356, 4.24, 6.835], [1.014, 2.641, 7.001], [7.736, 6.592, 2.948], [10.38, 6.385, 3.554], [7.059, 8.659, 4.443], [3.718, 8.741, 0.812], [8.539, 0.457, 4.599], [8.996, 8.986, 2.83], [7.873, 6.277, 5.515], [9.0, 6.877, 8.591], [1.489, 5.704, 6.424], [4.733, 0.784, 0.448], [4.964, 6.843, 2.938], [4.574, 5.15, 0.61], [0.775, 7.925, 8.72], [9.765, 10.481, 8.4], [5.268, 7.033, 5.928], [9.58, 6.853, 0.981], [6.593, 1.087, 2.608], [0.662, 4.815, 9.461], [0.618, 2.605, 3.743], [7.159, 1.324, 7.392], [8.614, 3.448, 7.074], [3.33, 6.316, 8.548], [5.185, 10.025, 6.281], [0.889, 9.827, 3.443], [2.486, 10.607, 9.187], [0.516, 1.709, 10.048], [8.194, 4.375, 9.465], [10.014, 8.358, 5.555], [4.209, 1.387, 7.5], [8.474, 3.358, 3.714]], "Sn": [[7.929, 7.987, 1.328], [6.445, 4.966, 10.375], [2.441, 2.934, 2.757]]}}, "structure_relaxed_by_dft": {"cubic_cell_side_angstrom": 10.665, "positions_angstrom": {"Ga": [[5.238, 9.637, 0.295], [6.272, 8.604, 6.064], [5.557, 1.084, 6.325], [3.898, 8.235, 2.602], [9.67, 2.5, 2.677], [4.601, 5.007, 2.458], [4.718, 5.985, 7.365], [4.373, 3.027, 8.237], [6.304, 6.415, 4.274], [0.83, 0.201, 1.968], [1.382, 1.947, 5.362], [7.458, 10.2, 3.28], [7.75, 2.766, 8.633], [8.843, 7.453, 4.358], [0.298, 3.428, 10.64]], "In": [[9.752, 8.524, 7.574], [1.515, 5.975, 4.463], [0.882, 0.812, 8.065], [0.449, 7.863, 2.135], [2.036, 8.741, 10.159], [8.138, 2.265, 5.492], [8.175, 5.449, 7.403], [2.689, 5.281, 10.36], [7.471, 10.416, 8.693], [2.494, 9.528, 4.874], [6.449, 1.939, 0.607]], "Mg": [[4.468, 0.834, 2.522], [7.121, 7.705, 9.09], [9.666, 0.152, 10.518], [6.533, 3.062, 3.206], [2.706, 1.586, 10.44], [10.143, 10.074, 4.703], [3.95, 10.037, 7.871], [4.408, 3.563, 4.984], [2.022, 7.241, 7.419], [1.585, 4.247, 7.788], [10.441, 6.534, 9.905], [9.063, 5.275, 2.323]], "O": [[6.258, 5.948, 8.394], [5.567, 9.403, 9.161], [2.279, 7.657, 3.475], [1.926, 3.688, 0.981], [4.473, 2.91, 2.46], [1.579, 6.904, 0.505], [2.886, 3.317, 9.218], [2.405, 1.122, 1.769], [9.802, 0.929, 1.778], [8.014, 1.409, 9.965], [0.511, 9.557, 0.684], [5.708, 4.674, 3.981], [6.875, 3.849, 1.34], [7.537, 8.752, 7.405], [5.891, 3.15, 9.333], [4.022, 9.853, 3.497], [6.404, 9.275, 1.744], [8.26, 9.198, 10.313], [9.856, 3.79, 1.375], [2.944, 4.731, 3.574], [6.739, 6.886, 0.146], [6.008, 2.298, 5.071], [0.954, 0.211, 5.877], [3.049, 2.108, 4.606], [2.784, 8.836, 6.744], [4.373, 4.239, 6.822], [0.98, 2.621, 6.993], [7.717, 6.579, 2.939], [10.359, 6.354, 3.55], [7.083, 8.675, 4.438], [3.715, 8.723, 0.802], [8.568, 0.491, 4.57], [9.016, 8.96, 2.826], [7.859, 6.271, 5.514], [8.978, 6.883, 8.593], [1.491, 5.67, 6.431], [4.731, 0.788, 0.439], [4.97, 6.824, 2.916], [4.561, 5.14, 0.586], [0.766, 7.905, 8.711], [9.743, 10.471, 8.383], [5.247, 7.026, 5.896], [9.558, 6.824, 0.984], [6.595, 1.105, 2.597], [0.639, 4.81, 9.442], [0.609, 2.579, 3.731], [7.138, 1.337, 7.37], [8.608, 3.459, 7.066], [3.335, 6.343, 8.558], [5.156, 10.005, 6.254], [0.91, 9.804, 3.434], [2.498, 10.577, 9.178], [0.525, 1.685, 10.038], [8.193, 4.387, 9.47], [10.028, 8.335, 5.544], [4.175, 1.384, 7.49], [8.454, 3.377, 3.72]], "Sn": [[7.924, 7.971, 1.324], [6.439, 4.982, 10.361], [2.43, 2.931, 2.751]]}}, "run_times": ["melt and quench on the learned potential PET-MAD-S 1.6, 6 runs (98 to 100 atoms): 1,913 to 3,875 s each on 16 vCPUs (AMD EPYC, Intel Xeon).", "r²SCAN+rVV10 relaxation in VASP, 6 runs (98 to 100 atoms): 2,671 to 5,003 s each on 16 vCPUs (AMD EPYC, Intel Xeon).", "r²SCAN response to a field in VASP, 4 runs (98 to 100 atoms): 1,579 to 2,503 s each on 16 vCPUs (AMD EPYC, Intel Xeon).", "r²SCAN+rVV10 force constants in VASP, 4 runs (98 to 100 atoms): 1,246 to 1,952 s each on 16 vCPUs (AMD EPYC, Intel Xeon).", "r²SCAN+rVV10 elastic constants in VASP, 6 runs (98 to 100 atoms): 1,739 to 2,722 s each on 16 vCPUs (AMD EPYC, Intel Xeon).", "HSE06 levels in VASP, 4 runs (98 to 100 atoms): 179 to 387 s each on 16 vCPUs (AMD EPYC, Intel Xeon).", "r²SCAN optical spectrum in VASP, 4 runs (98 to 100 atoms): 1,092 to 1,839 s each on 16 vCPUs (AMD EPYC, Intel Xeon)."]}